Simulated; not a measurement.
{"formula": "Ca4Ag3Si", "space_group": "R-3m", "property": "electric field gradients and quadrupole couplings", "method": {"name": "r²SCAN", "program": "dft", "known_error": "In our tests on 74 crystals, 83 quadrupole couplings of various elements lay typically 10% from the measured ones, and within 25% four times in five, though small ones can be far off."}, "notes": ["The gradients are for atoms at rest. Vzz is the tensor's principal value of largest size. A coupling is the size of eQVzz/h, for the isotope's tabulated quadrupole moment Q (Stone, IAEA, INDC(NDS)-0833, 2021). A site's number counts its element's sites in the structure's order."], "caution": "Some of these results are doubtful; see the notes after them.", "values": {"sites": {"Ca1": {"Vzz_1e21_V_per_m2": 0.7, "asymmetry": 0.0, "Vzz_axis": "along c (towards a neighbouring Ag)", "isotope": "43Ca", "quadrupole_coupling_size_MHz": 0.687, "highest_NQR_line_MHz": 0.147}, "Ca2": {"Vzz_1e21_V_per_m2": -1.14, "asymmetry": 0.0, "Vzz_axis": "along c (along its bonds to Ag and Si)", "isotope": "43Ca", "quadrupole_coupling_size_MHz": 1.12, "highest_NQR_line_MHz": 0.24}, "Ag1": {"Vzz_1e21_V_per_m2": -3.06, "asymmetry": 0.0}, "Ag2": {"Vzz_1e21_V_per_m2": -0.64, "asymmetry": 0.0}, "Si": {"Vzz_1e21_V_per_m2": 0.0}}}, "structure": {"cell": {"a": 5.145, "c": 25.596}, "sites": [["Ca", "6c", 0, 0, 0.1282], ["Ca", "6c", 0, 0, 0.3783], ["Ag", "3a", 0, 0, 0], ["Ag", "6c", 0, 0, 0.2555], ["Si", "3b", 0, 0, 0.5]], "relaxed_in": "r²SCAN", "starting_structure": "a calculated one from the Alexandria database"}, "ground_state": {"method": "r²SCAN", "program": "dft", "energy_above_hull_meV_per_atom": 39, "magnetic_order": "none"}, "notes_on_the_results": {"notes": ["At Si, Vzz is under 0.005 in size, and is counted as zero.", "At Ag1 and Ag2, a coarser mesh of k-points may change the gradient by up to a quarter, or by 0.04 × 10²¹ V/m² where it is small."]}, "run_times": {"this_property": ["r²SCAN single point with electric field gradients, 2 runs (8 atoms): 9 s (1,323 k-points) and 14 s (2,048 k-points) on 16 vCPUs (AMD EPYC)."]}}